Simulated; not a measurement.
{"formula": "Sr2IrAl", "space_group": "R3m", "property": "orbital make-up of the electronic states", "method": {"name": "r²SCAN+rVV10, with Löwdin's projections of the states", "program": "our DFT code", "known_error": "In our tests on 61 crystals, our DFT code and VASP agreed within 0.05 eV on a centre and 1 point on a share nine times in ten, but another choice of orbitals often changes a share by 10 to 60% of itself, and typically moves a centre by 0.1 eV, or by 0.3 for an early metal's d and 0.7 for a metal's p."}, "notes": ["Our DFT code projects the states on free atoms' orbitals, made orthogonal by Löwdin's method, and our own script averages over energy, so counts and shares are approximate.", "A shell's centre is the mean energy of the middle 80% of its filled states, over all its element's atoms, and its marks are the means around their 10% and 90% points. Its count includes its share of the bonds, so a formally empty shell has one too.", "Energies are from the Fermi level, and states are counted down to −12 eV, or −17 for Al 3p. A shell may have gaps between its marks, so its centre is a mean and needn't be a level. Weight in a distant band can pull a mark far out, and the centre too.", "Densities of states are of both spins, and are converged to about 5%, except beside narrow peaks and in dips. Those at the Fermi level are averaged over about 0.1 eV, so beside a steep edge they take in its tail.", "The rest of the states lies in shells that aren't named, such as most elements' outer s, or in no orbital, as between the atoms. Most metals' empty p shells aren't projected on, so their neighbours' counts and shares take in part of that weight.", "The empty d shell of Sr is projected on for the shares, and not for the counts.", "The d shell of Sr is wide enough to take in part of the neighbours' states, so its weight at the Fermi level can be too high.", "These states are calculated without spin–orbit coupling, which would split Ir 5d."], "values": {"filled_shells": {"Ir 5d": {"electrons_per_atom": 8.5, "centre_eV": -2.5, "lower_mark_eV": -3.7, "upper_mark_eV": -1.6}, "Al 3p": {"electrons_per_atom": 2.3, "centre_eV": -2.82, "lower_mark_eV": -4.3, "upper_mark_eV": -0.6}}, "states_at_the_fermi_level_per_eV_per_atom": 0.62, "mean_states_per_eV_per_atom_in_ranges_from_the_fermi_level": {"−1.5 to 0 eV": 0.44, "−0.3 to 0 eV": 0.59, "0 to 0.3 eV": 0.75, "0 to 1.5 eV": 0.85}, "shares_at_the_fermi_level_percent": {"Sr 4d": 44, "Al 3p": 17, "Ir 5d": 14, "the rest": 25}, "states_at_the_fermi_level_per_eV_per_atom_of_its_element": {"Sr 4d": 0.54, "Ir 5d": 0.33, "Al 3p": 0.42}}, "structure": {"cell": {"a": 4.265, "c": 24.862}, "sites": [["Sr", "3a", 0, 0, 0], ["Sr", "3a", 0, 0, 0.1732], ["Ir", "3a", 0, 0, 0.4197], ["Al", "3a", 0, 0, 0.7533]], "relaxed_in": "r²SCAN+rVV10", "starting_structure": "a calculated one from the Alexandria database"}, "ground_state": {"method": "r²SCAN+rVV10", "program": "our DFT code", "energy_above_hull_meV_per_atom": 58, "magnetic_order": "none"}, "notes_on_the_results": {"notes": ["Within 1.5 eV of the Fermi level the density of states, per eV and atom and averaged over about 0.1 eV, is highest (1.06) at +0.80 eV. Within 1.5 eV of the Fermi level it is lowest (0.16) at −1.05 eV."]}, "run_times": {"this_property": ["Our DFT code, r²SCAN+rVV10 single point with density of states, 2 runs (4 atoms, 10×10×10 k-mesh, 18×18×18 k-mesh for the density of states): 29 to 34 s each on 16 vCPUs (AMD EPYC).", "Of these, the runs added for the analysis of the shells (methods run: r²SCAN+rVV10) used 9.1 vCPU-minutes.", "Of these, the runs added for the analysis of the Fermi level (methods run: r²SCAN+rVV10) used 7.7 vCPU-minutes.", "A calculation may also rest on runs that weren't added for it."]}}